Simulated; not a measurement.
{"formula": "In2O3", "crystal": "In2O3", "space_group": "Ia-3", "property": "how much a point defect lowers the lattice thermal conductivity", "of": {"defect": "Ga on In's site", "site": "8a (0, 0, 0)", "charge": 0, "unpaired_electrons": 0, "guest's_distance_from_that_site_in_r²SCAN_Å": 0.0, "masses_amu": {"Ga": 69.7, "In": 114.8}, "1e20_per_cm3_as_percent_of_the_atoms": 0.13}, "series": ["Defects on In's site in In2O3, at a charge of 0, as scatterers of heat", "Ga on In's site in In2O3, at each charge, as a scatterer of heat", "Ga on In's site in different crystals, at a charge of 0, as a scatterer of heat"], "method": {"programs": "VASP 6.6.1 for the forces, phono3py 4.13 for three-phonon scattering and the Boltzmann equation, FourPhonon 1.3 for four-phonon scattering, and our own scripts for the sum over the three lowest branches, isotope scattering (by Tamura's formula), relaxations, force constants and T-matrix", "steps": ["The defect's spin and starting structure were taken from a separate search of ours in VASP, among several structures.", "It was relaxed in r²SCAN in supercells of 80 and 160 sites, and from r²SCAN's structure in HSE06 and in PBEsol in 80, each at that method's own lattice constants. Its distances and stretching constants are given for the large supercell in r²SCAN, and for the small one in the other two.", "In each of those, force constants were calculated for the guest and its first neighbours, and for any far-moved or spin-bearing atoms and their neighbours, by moves of ±0.02 Å, with symmetry used for equivalent atoms. In r²SCAN's small supercell that was done for the nearest 13 atoms, out to about the second neighbours, and every method takes the outer ones' part from there. HSE06 and PBEsol take the change from the small supercell to the large one from r²SCAN. Further out, to about 9 Å, the change in the force constants comes from the defect's strain and the pure crystal's third-order constants.", "Each phonon's rate of scattering is the T-matrix's, which holds to all orders for one defect in an endless crystal (after Mingo and others, 2010). It's averaged over the defect's orientations, multiplied by the concentration, and added to the phonon's other rates. A rate that is given for a frequency is a weighted mean over the phonons within about 12% of it, each scaled to it as the fourth power (or within about 20% and as the square, for the pure crystal's). So near a sharp resonance it can be far from the rate at that very frequency. Mass and bonds interfere, so their separate parts don't add up to the whole. A resonance here is a frequency at which one scattering channel's phase shift rises through an odd multiple of π/2, where that channel scatters as strongly as it can. It may be sharp or very broad, and is counted only if the shift goes on by at least 0.1π before it falls back. The shifts are found with the crystal's spectrum smoothed over about 0.2% of its highest frequency, so a resonance that needs a sharper feature of that spectrum, such as a flat band's edge, isn't counted. In 200 tests on coarser grids of frequencies and wavevectors, 96% gave the same result within 3%. In the others the lowest resonance moved by up to 60%, or was found on only one grid.", "The pure crystal was relaxed in each method, at 0 K and with no thermal expansion. HSE06's was relaxed in r²SCAN with the hybrid's change in the forces and stress added, as found in a supercell of 80 atoms.", "Its harmonic force constants come from moving each atom by ±0.02 Å, in r²SCAN in a supercell of 160 atoms. HSE06's and PBEsol's are those, plus the method's own difference from r²SCAN in 80 atoms. Each supercell has one k-point, away from Γ, and a cutoff of 420 eV. The dipoles' long-range part has VASP's Born charges in PBEsol, and the electronic permittivity in r²SCAN from our DFT code. It's multiplied by 1.06 in HSE06 and 0.88 in PBEsol, as fitted to their distant force constants.", "Its third- and fourth-order constants were fitted to the forces in small, randomly shaken supercells, in r²SCAN and in PBEsol. HSE06 has no fit of its own. It takes r²SCAN's, with the third order multiplied by 1.03, the ratio of the two methods' cubic forces in one shaken supercell.", "The conductivity is the lattice's alone, with three-phonon, four-phonon and natural isotope scattering, and is a mean over directions unless one is named. Relaxation times were summed over a mesh of 343 wavevectors, except in the three lowest branches, which our own script summed over 6,000 distinct ones that crowd towards Γ. There the three- and four-phonon rates are interpolated, with the three-phonon ones near Γ calculated on meshes two and four times as fine. For longer waves than were calculated, both are taken to fall as the square of the frequency. What the full solution of the Boltzmann equation adds to the relaxation times' result was taken from a mesh of 125 wavevectors, and the tunnelling between branches was added."], "known_error": "This method missed our pass mark against measurements at 300 K. For 11 impurities that give few free carriers, r²SCAN's added thermal resistivity is typically off by a factor of 1.6, either way, where the mark was 1.5. The worst three are off by 2.5 to 3, and the conductivity itself typically by 22%. Of 21 pairs of their samples that differ clearly, 15 are in the right order. A twelfth impurity gave no result. No oxide is in that check. The change in the force constants is cut off beyond the nearest atoms, in every method alike. Against r²SCAN's own forces for a frozen sound wave, on ten dopants, that put the bonds' part of the scattering off by about 10% in the middle of the acoustic band, and by a typical factor of 1.5 (2.7 at worst) at the lowest frequencies tested, either way. Against published calculations of 12 defects, r²SCAN's added resistivity is within 40% for nine. For three shallow dopants it's about two to four times smaller than theirs, which we haven't explained."}, "results": {"r²SCAN": {"mean_conductivity_at_300_K_W_per_m_K": {"pure": 12.9, "1e17 per cm³": 12.9, "1e18 per cm³": 12.9, "1e19 per cm³": 12.8, "1e20 per cm³": 12.5, "1e21 per cm³": 10.5}, "defects_per_cm3_that_lower_it_by": {"a tenth": 4.3e+20, "half": "over 1e21"}, "with_1e20_defects_per_cm3": {"fall_at_300_K_percent": 2.9, "added_thermal_resistivity_at_300_K_m_K_per_kW": 2.3, "conductivity_at_300_K_with_part_of_the_scattering_W_per_m_K": {"the change of mass alone": 12.7, "the change of the bonds alone": 12.7}, "other_conductivities_W_per_m_K": {"at 200 K": {"pure": 22.4, "with_defects": 21.2}, "at 400 K": {"pure": 9.29, "with_defects": 9.1}, "at 600 K": {"pure": 6.12, "with_defects": 6.05}, "with boundaries that limit free paths to 20 nm, at 300 K": {"pure": 3.85, "with_defects": 3.74}, "with boundaries that limit free paths to 100 nm, at 300 K": {"pure": 6.41, "with_defects": 6.19}, "with boundaries that limit free paths to 1000 nm, at 300 K": {"pure": 10.1, "with_defects": 9.81}}, "below_which_half_of_the_heat_is_carried_by_relaxation_times_at_300_K": {"frequency_THz": {"pure": 1.6}, "free_path_nm": {"pure": 140}}, "mean_scattering_rates_of_phonons_at_300_K_per_ns": {"0.5 THz": {"by_the_defects": 0.0046, "by_their_mass_alone": 0.0024, "by_their_bonds_alone": 0.0021, "in_the_pure_crystal": 4.0}, "1 THz": {"by_the_defects": 0.075, "by_their_mass_alone": 0.037, "by_their_bonds_alone": 0.033, "in_the_pure_crystal": 14}, "1.5 THz": {"by_the_defects": 0.43, "by_their_mass_alone": 0.19, "by_their_bonds_alone": 0.19, "in_the_pure_crystal": 30}, "2 THz": {"by_the_defects": 1.6, "by_their_mass_alone": 0.67, "by_their_bonds_alone": 0.75, "in_the_pure_crystal": 52}, "3 THz": {"by_the_defects": 17, "by_their_mass_alone": 7.4, "by_their_bonds_alone": 8.4, "in_the_pure_crystal": 110}, "4 THz": {"by_the_defects": 24, "by_their_mass_alone": 16, "by_their_bonds_alone": 8.4, "in_the_pure_crystal": 190}}}, "lowest_resonance": {"frequency_THz": 3.9}, "the_guest's_neighbours": [{"to": "6 O", "distance_Å": 2.05, "stretching_constant_eV_per_Å2": 1.6}], "In's_neighbours_in_the_pure_crystal": [{"to": "6 O", "distance_Å": 2.19, "stretching_constant_eV_per_Å2": 4.3}], "principal_stiffnesses_against_moving_that_atom_alone_eV_per_Å2": {"Ga": [9.4, 13.9, 13.9], "In in the pure crystal": [10.5, 19.1, 19.1]}}, "HSE06": {"mean_conductivity_at_300_K_W_per_m_K": {"pure": 12.3, "1e17 per cm³": 12.3, "1e18 per cm³": 12.3, "1e19 per cm³": 12.3, "1e20 per cm³": 12.0, "1e21 per cm³": 10.3}, "defects_per_cm3_that_lower_it_by": {"a tenth": 5.1e+20, "half": "over 1e21"}, "with_1e20_defects_per_cm3": {"fall_at_300_K_percent": 2.4, "added_thermal_resistivity_at_300_K_m_K_per_kW": 2.0, "conductivity_at_300_K_with_part_of_the_scattering_W_per_m_K": {"the change of mass alone": 12.1, "the change of the bonds alone": 12.1}, "other_conductivities_W_per_m_K": {"at 200 K": {"pure": 21.1, "with_defects": 20.2}, "at 400 K": {"pure": 8.93, "with_defects": 8.78}, "at 600 K": {"pure": 5.99, "with_defects": 5.93}, "with boundaries that limit free paths to 20 nm, at 300 K": {"pure": 3.85, "with_defects": 3.76}, "with boundaries that limit free paths to 100 nm, at 300 K": {"pure": 6.29, "with_defects": 6.11}, "with boundaries that limit free paths to 1000 nm, at 300 K": {"pure": 9.77, "with_defects": 9.5}}, "below_which_half_of_the_heat_is_carried_by_relaxation_times_at_300_K": {"frequency_THz": {"pure": 1.6}, "free_path_nm": {"pure": 130}}, "mean_scattering_rates_of_phonons_at_300_K_per_ns": {"0.5 THz": {"by_the_defects": 0.0043, "by_their_mass_alone": 0.0022, "by_their_bonds_alone": 0.002, "in_the_pure_crystal": 4.2}, "1 THz": {"by_the_defects": 0.072, "by_their_mass_alone": 0.035, "by_their_bonds_alone": 0.033, "in_the_pure_crystal": 14}, "1.5 THz": {"by_the_defects": 0.4, "by_their_mass_alone": 0.18, "by_their_bonds_alone": 0.19, "in_the_pure_crystal": 32}, "2 THz": {"by_the_defects": 1.5, "by_their_mass_alone": 0.62, "by_their_bonds_alone": 0.71, "in_the_pure_crystal": 55}, "3 THz": {"by_the_defects": 15, "by_their_mass_alone": 6.8, "by_their_bonds_alone": 6.8, "in_the_pure_crystal": 120}, "4 THz": {"by_the_defects": 21, "by_their_mass_alone": 17, "by_their_bonds_alone": 12, "in_the_pure_crystal": 210}}}, "lowest_resonance": {"frequency_THz": 3.9}, "the_guest's_neighbours": [{"to": "6 O", "distance_Å": 2.05, "stretching_constant_eV_per_Å2": 1.2}], "In's_neighbours_in_the_pure_crystal": [{"to": "6 O", "distance_Å": 2.18, "stretching_constant_eV_per_Å2": 4.2}], "principal_stiffnesses_against_moving_that_atom_alone_eV_per_Å2": {"Ga": [9.0, 13.4, 13.4], "In in the pure crystal": [10.6, 19.2, 19.2]}}, "PBEsol": {"mean_conductivity_at_300_K_W_per_m_K": {"pure": 12.2, "1e17 per cm³": 12.2, "1e18 per cm³": 12.2, "1e19 per cm³": 12.2, "1e20 per cm³": 11.9, "1e21 per cm³": 10.0}, "defects_per_cm3_that_lower_it_by": {"a tenth": 4.4e+20, "half": "over 1e21"}, "with_1e20_defects_per_cm3": {"fall_at_300_K_percent": 2.8, "added_thermal_resistivity_at_300_K_m_K_per_kW": 2.4, "conductivity_at_300_K_with_part_of_the_scattering_W_per_m_K": {"the change of mass alone": 12.0, "the change of the bonds alone": 12.0}, "other_conductivities_W_per_m_K": {"at 200 K": {"pure": 21.1, "with_defects": 20.1}, "at 400 K": {"pure": 8.81, "with_defects": 8.64}, "at 600 K": {"pure": 5.85, "with_defects": 5.78}, "with boundaries that limit free paths to 20 nm, at 300 K": {"pure": 3.67, "with_defects": 3.56}, "with boundaries that limit free paths to 100 nm, at 300 K": {"pure": 6.1, "with_defects": 5.89}, "with boundaries that limit free paths to 1000 nm, at 300 K": {"pure": 9.62, "with_defects": 9.31}}, "below_which_half_of_the_heat_is_carried_by_relaxation_times_at_300_K": {"frequency_THz": {"pure": 1.5}, "free_path_nm": {"pure": 130}}, "mean_scattering_rates_of_phonons_at_300_K_per_ns": {"0.5 THz": {"by_the_defects": 0.005, "by_their_mass_alone": 0.0026, "by_their_bonds_alone": 0.0023, "in_the_pure_crystal": 4.2}, "1 THz": {"by_the_defects": 0.084, "by_their_mass_alone": 0.041, "by_their_bonds_alone": 0.036, "in_the_pure_crystal": 14}, "1.5 THz": {"by_the_defects": 0.48, "by_their_mass_alone": 0.21, "by_their_bonds_alone": 0.21, "in_the_pure_crystal": 31}, "2 THz": {"by_the_defects": 1.8, "by_their_mass_alone": 0.76, "by_their_bonds_alone": 0.82, "in_the_pure_crystal": 56}, "3 THz": {"by_the_defects": 17, "by_their_mass_alone": 8.2, "by_their_bonds_alone": 7.6, "in_the_pure_crystal": 120}, "4 THz": {"by_the_defects": 23, "by_their_mass_alone": 16, "by_their_bonds_alone": 8.8, "in_the_pure_crystal": 190}}}, "lowest_resonance": {"frequency_THz": 3.7}, "the_guest's_neighbours": [{"to": "6 O", "distance_Å": 2.05, "stretching_constant_eV_per_Å2": 1.5}], "In's_neighbours_in_the_pure_crystal": [{"to": "6 O", "distance_Å": 2.19, "stretching_constant_eV_per_Å2": 4.2}], "principal_stiffnesses_against_moving_that_atom_alone_eV_per_Å2": {"Ga": [8.5, 12.8, 12.8], "In in the pure crystal": [9.8, 18.2, 18.2]}}}, "agreement": "At 300 K, 1e20 of these defects per cm³ lower the mean conductivity by 2.9% in r²SCAN, 2.4% in HSE06 and 2.8% in PBEsol. So the methods agree closely on the added resistivity, whose largest value is 1.17 times the smallest. Beside that of the In that it replaces, the guest's mean stiffness is 24% lower in r²SCAN, 27% lower in HSE06 and 26% lower in PBEsol. In every method the changes of mass and of the bonds scatter about equally. The lowest resonance is at 3.9 THz in r²SCAN, 3.9 THz in HSE06 and 3.7 THz in PBEsol.", "structure": {"host": {"cell_in_Å": {"r²SCAN": {"a": 10.176}, "HSE06": {"a": 10.151}, "PBEsol": {"a": 10.17}}, "sites_in_r²SCAN": [["In", "8a", 0.0, 0.0, 0.0], ["In", "24d", 0.2838, 0.0, 0.25], ["O", "48e", 0.0954, 0.1402, 0.6321]], "starting_structure": "a measured one from the Crystallography Open Database"}, "the_guest's_place_in_r²SCAN_as_fractions_of_the_cell": [0.0, 0.0, 0.0], "nearby_atoms_in_r²SCAN_in_Å_from_the_guest_with_x_along_a_and_y_in_the_plane_of_a_and_b": [["Ga", 0.0, 0.0, 0.0], ["O", 0.87, -1.34, -1.29], ["O", -1.29, 0.87, -1.34], ["O", -1.34, -1.29, 0.87], ["O", -0.87, 1.34, 1.29], ["O", 1.29, -0.87, 1.34], ["O", 1.34, 1.29, -0.87], ["In", 2.16, 0.02, -2.5], ["In", -2.16, -0.02, 2.5], ["In", -2.5, 2.16, 0.02], ["In", 2.5, -2.16, -0.02], ["In", 0.02, -2.5, 2.16], ["In", -0.02, 2.5, -2.16]]}, "notes": {"on all the methods": ["These values are for this defect alone, spread at random, with no clusters or precipitates. The higher concentrations may be far more than the crystal can dissolve.", "Spin–orbit coupling is left out.", "In r²SCAN, the added resistivity at 1e20 per cm³ changes by 2.9% without the finest mesh of wavevectors, by relaxation times, and by 1% if the second neighbours' own force constants come from the strain alone.", "The pure crystal's own force constants and scattering rates were calculated once beforehand, in 3,267 core-hours, which the runs below leave out."]}, "run_times": ["r²SCAN relaxation in VASP (80 atoms): 1,014 s on 16 vCPUs (Intel Xeon).", "r²SCAN force constants in VASP (80 atoms): 2,369 s on 16 vCPUs (Intel Xeon).", "the change in the force constants, and the supercell's stability, 4 runs: 1 to 2 s each on 4 vCPUs (AMD EPYC, Intel Xeon).", "r²SCAN relaxation in VASP (160 atoms): 6,061 s on 32 vCPUs (AMD EPYC).", "r²SCAN force constants in VASP, 2 runs (160 atoms): 2,551 to 2,796 s each on 32 vCPUs (Intel Xeon).", "the T-matrix, and the Boltzmann equation in phono3py, 3 runs: 227 to 269 s each on 16 vCPUs (AMD EPYC).", "the scattering's phase shifts, for any resonances, 3 runs: 105 to 121 s each on 16 vCPUs (AMD EPYC).", "HSE06 relaxation in VASP (80 atoms): 754 s on 32 vCPUs (AMD EPYC).", "HSE06 force constants in VASP, 2 runs (80 atoms): 2,056 to 2,308 s each on 32 vCPUs (AMD EPYC).", "PBEsol relaxation in VASP (80 atoms): 160 s on 16 vCPUs (AMD EPYC).", "PBEsol force constants in VASP (80 atoms): 673 s on 16 vCPUs (AMD EPYC)."]}